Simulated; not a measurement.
{"title": "Diffusion of Ru through hexagonal VN, by V vacancies", "series": ["Guests in hexagonal VN, on the V site", "Ru in conducting nitrides, on a metal's site"], "method": "Plane-wave PAW DFT in our DFT code, in a neutral periodic cell of the ideal crystal, of fixed size, at 0 K, with no zero-point energy or spin–orbit coupling. The learned potential PET-OMat-S 1.0 proposed starting structures, and gives none of the values. r²SCAN relaxed them with quicker settings: a 2×2×2 k-mesh, a smearing of 0.2 eV, coarser grids, larger cores for a host's late metals, and plane waves that fade out around 390 eV. r²SCAN's energies are single points at those structures, on a 6×6×6 mesh (interpolated from a coarser one) with that cutoff at 510 eV and a search for lower electronic and magnetic states, and are extrapolated from a smearing of 0.1 eV to none. PBEsol, RPBE and optB86b-vdW gave single points on the coarse mesh, with spin only where r²SCAN has moments and with those structures stretched to each one's own lattice, and take r²SCAN's correction for the mesh. HSE06 did likewise at r²SCAN's lattice, for r²SCAN's lowest form and highest saddle alone, though a hybrid on so coarse a mesh is unreliable in a conductor.", "search": "The potential found 9 forms and tried 29 paths between them. r²SCAN then made 8 relaxations, screened the saddles that could matter by single points, and made 5 climbing-image elastic bands, from bent starts. No saddle's vibrations were calculated. The search allows one vacancy, within 4.8 Å of the guest, and at most one host atom on a wrong site, so it leaves out clusters of vacancies. This is diffusion through the perfect lattice, while in a real film grain boundaries are often much faster.", "definitions": "The migration barrier is the highest saddle of the lowest path found on which the guest can travel without end, over the defect's lowest form. The pair has to travel as a whole, so the vacancy must also get round the guest, or leave it and come back. A binding energy is positive where the two attract. The activation energies are the highest saddle over the lone guest on its site, with and without the cost of making the vacancy, and hold at low temperature while few guests are paired. But where a vacancy costs less than the binding energy, most guests on these sites are paired in equilibrium, so the one with equilibrium vacancies counts from the pair, and equals the migration barrier. Clusters aren't allowed for. A guest that prefers another sort of site has to pay that difference too. A removed host atom goes to a reservoir at either of two limits. Each is where the host meets that pure element (body-centred cubic V; N₂ gas) or, if that comes first, where the other element's vacancies cost nothing. Each method has its own limits, which are named as in r²SCAN. These are outer bounds, which ignore antisites, the host's other compounds and any that the guest would form. A relaxation volume is by how much the defect would swell the crystal at a fixed shape (which the bulk modulus also assumes), and directions are on the conventional cell's three axes.", "known_errors": "Against measurements, the main method's activation energies with equilibrium vacancies, taken at a pure element's chemical potential or midway between the two and not at these records' narrower limits, were 51% off on average (2.25 eV, and at worst 101% too high, for Mo in MoSi₂) for 10 cases in TiC, ZrC, NbC, NiAl, MoSi₂, TiSi₂, CoSi₂ and TiN, and 9 were too high. That misses our mark for the values. The other functionals erred alike. The cell's size and the search's limits explain a part. The rest, which wasn't tested, is probably that real samples are off stoichiometry, and diffuse by clusters of defects or along boundaries. So diffusion in a real film may be many decades faster. The barrier wasn't checked apart from the other terms. In tests, a final mesh 1.6 times as dense moved 9 barriers by 0.01 eV on average (0.4% of their size, and 0.03 eV at most), and 21 vacancies' formation energies by 0.03 eV on average (1.4% of their size, and 0.13 eV at most). Cells of twice the size moved 14 barriers by 0.09 eV on average (3.0% of their size, and 0.39 eV at most), and 12 vacancies' formation energies by 0.07 eV on average (2.3% of their size, and 0.29 eV at most). VASP in our DFT code's place moved 7 barriers by 0.01 eV on average (0.3% of their size, and 0.02 eV at most), and 4 vacancies' formation energies by 0.01 eV on average (0.3% of their size, and 0.02 eV at most). The search can miss a lower path or form. Of 53 routes that a test searched again, twice as hard and with other potentials, 4 ended with a saddle or a resting form over 0.1 eV lower, and 2 with one that much higher, by up to 23% of the barrier. Binding energies are less sure in proportion. The denser mesh moved 7 of them by 0.03 eV on average (9% of their size, and 0.06 eV at most), and the larger cells moved 10 by 0.04 eV (10%, and 0.14 eV at most).", "host": {"name": "hexagonal VN", "structure": "WC type", "space_group": "P-6m2 (187)", "r²SCAN lattice constants, Å": [2.728, 2.728, 2.633], "r²SCAN bulk modulus, GPa": 359, "supercell": "128 sites, at least 10.53 Å from their images", "formation energy, eV per atom": {"r²SCAN": -1.35, "PBEsol": -1.38, "RPBE": -0.97, "optB86b-vdW": -1.37}, "r²SCAN mean Bader charges, e": {"V": 1.49, "N": -1.49}, "r²SCAN chemical potentials, in eV from the pure elements'": {"V-rich": {"V": 0.0, "N": -2.71}, "N-rich": {"V": -2.71, "N": 0.0}}}, "values": {"migration barrier, eV": {"r²SCAN": 2.87, "PBEsol": 3.04, "RPBE": 2.72, "optB86b-vdW": 2.92, "HSE06": 2.97}, "vacancy's formation energy, eV": {"against pure V": {"r²SCAN": 4.66, "PBEsol": 4.79, "RPBE": 4.03, "optB86b-vdW": 4.69}, "V-rich": {"r²SCAN": 4.66, "PBEsol": 4.79, "RPBE": 4.03, "optB86b-vdW": 4.69}, "N-rich": {"r²SCAN": 1.95, "PBEsol": 2.03, "RPBE": 2.08, "optB86b-vdW": 1.96}}, "activation energy with equilibrium vacancies, eV": {"V-rich": {"r²SCAN": 6.96, "PBEsol": 7.35, "RPBE": 6.29, "optB86b-vdW": 7.13}, "N-rich": {"r²SCAN": 4.25, "PBEsol": 4.59, "RPBE": 4.34, "optB86b-vdW": 4.39}}, "binding energy of the lowest pair, eV": {"r²SCAN": 0.57, "PBEsol": 0.48, "RPBE": 0.46, "optB86b-vdW": 0.48}, "activation energy at a fixed concentration of vacancies, eV": {"r²SCAN": 2.3, "PBEsol": 2.56, "RPBE": 2.26, "optB86b-vdW": 2.44}, "r²SCAN binding energy of a pair 4.72 Å apart, partly with the quicker settings, eV": 0.01, "the path's highest hop that moves the guest": {"in which": "the guest moves 1.24 Å", "its top over the lowest pair, eV": {"r²SCAN": 1.51, "PBEsol": 1.45, "RPBE": 1.19, "optB86b-vdW": 1.4}}, "directions": "That barrier is for travel along [0 0 1] or any equivalent. A vacancy that goes further than 4.8 Å from the guest wasn't tried, and might open more directions at that barrier.", "migration barrier in all three dimensions (an upper bound), eV": {"r²SCAN": 3.45, "PBEsol": 3.56, "RPBE": 3.18, "optB86b-vdW": 3.41}, "agreement": "r²SCAN, PBEsol, RPBE and optB86b-vdW put the migration barrier from 2.72 to 3.04 eV, a spread of 11% of r²SCAN's value."}, "rates": {"about": "Each is log₁₀ of a rate in s⁻¹, as ν exp(−E/kT) with that functional's energy. ν is 6.4 THz, the frequency in a sine-shaped well of the limiting hop's r²SCAN height, length and mass. That leaves out the entropy and the number of equivalent hops, which can add two or more decades, and an error of 0.1 eV is 0.75 decades at 400 °C.", "one pair's passages over the highest saddle": {"100 °C": {"r²SCAN": -25.9, "PBEsol": -28.3, "RPBE": -24.0, "optB86b-vdW": -26.6}, "400 °C": {"r²SCAN": -8.7, "PBEsol": -10.0, "RPBE": -7.6, "optB86b-vdW": -9.0}, "800 °C": {"r²SCAN": -0.7, "PBEsol": -1.5, "RPBE": 0.0, "optB86b-vdW": -0.9}}}, "the lowest form, in r²SCAN": {"form": "The guest is on a site of V, 0.08 Å from its centre. Empty site: V (2.6 Å from the guest).", "guest's nearest atoms' distances, Å": {"N": [2.06, 2.06, 2.06, 2.14, 2.14, 2.15]}, "guest's Bader charge, e": 0.92, "guest's Bader volume, Å³": 11.8, "guest's moment, μB": 0.04, "relaxation volume, Å³": 0.1, "atoms around the guest (x y z from it, Å)": "N 1.45 -0.84 1.19; N 0.00 1.68 1.19; N -1.46 -0.84 1.19; N 0.00 1.61 -1.42; N -1.39 -0.81 -1.42; N 1.40 -0.81 -1.42; V -1.35 2.38 -0.08; V -2.74 -0.02 -0.08; V 1.35 2.38 -0.08; V -1.38 -2.36 -0.08; V 2.74 -0.02 -0.08; V 1.39 -2.36 -0.08; V 0.00 0.00 -2.74; N -2.72 1.57 1.24; N 2.72 1.57 1.24; N 0.00 -3.14 1.24; N -2.73 1.57 -1.39; N 2.73 1.57 -1.39; N 0.00 -3.15 -1.39"}, "the highest saddle, in r²SCAN": {"on a hop in which": "an atom of V moves 2.43 Å", "that atom's nearest atoms' distances, Å": {"N": [1.79, 1.79, 1.81]}, "guest's nearest atoms' distances, Å": {"N": [2.03, 2.08, 2.09, 2.1, 2.1, 2.12]}, "guest's Bader charge, e": 0.88, "guest's Bader volume, Å³": 11.7, "guest's moment, μB": -0.01, "relaxation volume, Å³": 4.9, "atoms around the guest (x y z from it, Å)": "N 1.21 -0.88 1.37; N -1.39 -0.81 -1.32; N 1.35 -0.79 -1.38; N 0.02 1.63 -1.32; N -1.40 -0.80 1.35; N 0.03 1.63 1.34; V 0.02 0.00 -2.64; V 0.02 0.00 2.68; V -2.72 0.00 0.01; V -1.36 -2.36 0.01; V 1.39 -2.35 0.01; V -1.34 2.39 0.01; V 1.39 2.40 0.00; V 2.77 0.01 1.26; N -2.71 1.59 -1.30; N 0.01 -3.15 -1.30; N -2.71 1.59 1.33; N 0.01 -3.16 1.33; N 2.74 1.66 -1.37"}, "path": {"about": "Energies here are r²SCAN's with the quicker settings, over form A, which is the lowest with the final ones. These hops can be repeated without end, and each round advances the guest by 2.63 Å along [0 0 1] on average.", "forms": {"A": {"energy, eV": 0.0, "form": "The guest is on a site of V, 0.08 Å from its centre. Empty site: V (2.6 Å from the guest)."}, "B": {"energy, eV": 1.13, "form": "The guest lies off the sites, 1.32 Å from the nearest. Empty sites: V (1.3 Å from the guest), V (1.3 Å from the guest)."}, "C": {"energy, eV": 0.47, "form": "The guest is on a site of V, 0.02 Å from its centre. Empty site: V (3.8 Å from the guest)."}, "D": {"energy, eV": 0.28, "form": "The guest is on a site of V, 0.01 Å from its centre. Empty site: V (2.7 Å from the guest)."}}, "hops": [{"from": "A", "to": "B", "in which": "the guest moves 1.24 Å", "top, eV": 1.51}, {"from": "B", "to": "A", "in which": "the guest moves 1.24 Å", "top, eV": 1.51}, {"from": "A", "to": "C", "in which": "an atom of V moves 2.68 Å", "top, eV": 2.71}, {"from": "C", "to": "D", "in which": "an atom of V moves 2.43 Å", "top, eV": 2.82}, {"from": "D", "to": "C", "in which": "an atom of V moves 2.43 Å", "top, eV": 2.82}, {"from": "C", "to": "A", "in which": "an atom of V moves 2.68 Å", "top, eV": 2.71}]}, "run_times": ["r²SCAN relaxation of the perfect supercell, in our DFT code (128 atoms): 50 s on 16 vCPUs (AMD EPYC).", "r²SCAN single points at the full cutoff, on the fine mesh with a search for lower electronic states, and on the coarse mesh, in our DFT code, 8 runs (127 to 128 atoms): 337 to 1,447 s each on 32 vCPUs (AMD EPYC, Intel Xeon).", "single points in PBEsol, RPBE, optB86b-vdW, in our DFT code, 4 runs (127 to 128 atoms): 97 to 6,212 s each on 8 vCPUs (AMD EPYC).", "relaxations of a reference crystal or molecule in each functional, in our DFT code, 8 runs (1 to 2 atoms): 8 to 26 s each on 8 vCPUs (AMD EPYC).", "a search for forms and paths with the learned potential PET-OMat-S 1.0, which only proposes structures (127 atoms): 1,303 s on 8 vCPUs (AMD EPYC).", "a stretch of the search for the lowest path, which is many r²SCAN relaxations and elastic bands, in our DFT code, 4 runs (127 atoms): 2 to 4,626 s each on 16 vCPUs (AMD EPYC, Intel Xeon).", "single points in HSE06, in our DFT code (127 atoms): 19,551 s on 32 vCPUs (Intel Xeon).", "a search for single sites' forms with the learned potential PET-OMat-S 1.0, which only proposes structures, 2 runs (127 to 128 atoms): 98 to 734 s each on 4 vCPUs (AMD EPYC).", "r²SCAN relaxations of one site, in our DFT code, 2 runs (127 to 128 atoms): 66 to 225 s each on 8 vCPUs (AMD EPYC)."]}